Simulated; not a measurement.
{"formula": "YF3", "space_group": "Pnma", "property": "electric field gradients and quadrupole couplings", "method": {"name": "r²SCAN", "program": "dft", "known_error": "In our tests on 74 crystals, 83 quadrupole couplings of various elements lay typically 10% from the measured ones, and within 25% four times in five, though small ones can be far off."}, "notes": ["The gradients are for atoms at rest. Vzz is the tensor's principal value of largest size. A site's number counts its element's sites in the structure's order.", "The remaining notes are on the crystal's structure and ground state.", "The gap of a halide in r²SCAN is typically 25 to 35% too narrow, by our tests."], "structure": {"cell": {"a": 6.376, "b": 6.863, "c": 4.377}, "sites": [["Y", "4c", 0.1311, 0.25, 0.062], ["F", "4c", 0.4774, 0.25, 0.9118], ["F", "8d", 0.1653, 0.5632, 0.8796]], "relaxed_in": "r²SCAN", "starting_structure": "a measured one from the Crystallography Open Database"}, "values": {"sites": {"Y": {"Vzz_1e21_V_per_m2": 6.89, "asymmetry": 0.5}, "F1": {"Vzz_1e21_V_per_m2": -5.33, "asymmetry": 0.36, "Vzz_axis": "along b"}, "F2": {"Vzz_1e21_V_per_m2": -4.99, "asymmetry": 0.46, "Vzz_axis": "at 83° to its shortest bond (to Y)"}}}, "ground_state": {"method": "r²SCAN", "program": "dft", "energy_above_hull_meV_per_atom": 0, "magnetic_order": "none"}, "notes_on_the_results": {"notes": ["By Löwdin's projections, F1's p orbital along the axis of Vzz holds 1.92 electrons, and the two across it 1.85 each on average; F2's p orbital along the axis of Vzz holds 1.92 electrons, and the two across it 1.85 each on average. These counts move charge from anions to cations, so they compare only between sites with like neighbours, and to about 0.03 electron. So small an imbalance says little about the gradient."]}, "run_times": {"this_property": ["r²SCAN single point with electric field gradients (16 atoms, 192 k-points): 26 s on 4 vCPUs (Intel Xeon).", "r²SCAN single point (16 atoms, 192 k-points): 31 s on 4 vCPUs (Intel Xeon).", "Together these used 3.8 vCPU-minutes."]}}